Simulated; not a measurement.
{"formula": "Gd3MoO7", "space_group": "Pnma", "property": "band gap", "method": {"name": "HSE06, without phonons or spin–orbit coupling", "program": "dft", "known_error": "In our one test on a magnet of a 4d or 5d metal HSE06's gap was about 2 eV wider than the measured one, and in 44 magnetic insulators of 3d metals it missed by 0.7 eV on average."}, "notes": ["The least direct gap is taken within one spin.", "HSE06's band edges were sought on its k-mesh, at points where the ground state's bands lie at or near their edges, and where its own levels pointed to a narrower gap. So a place that symmetry doesn't fix is usually taken from those bands, and is only rough.", "HSE06 with spin–orbit coupling isn't set up here for magnets.", "An atomic sphere holds only a third to three quarters of a 4d or 5d ion's spin.", "Coordinates of k are in the reciprocal axes of the conventional cell.", "The remaining notes are on the crystal's structure and ground state.", "The gap in r²SCAN+U may be too narrow, but a U on Mo or W can also open a gap in a crystal that is really a metal.", "r²SCAN+U can choose the wrong magnetic order, or give one to a crystal that really has none."], "caution": "Some of these results are doubtful; see the notes after them.", "values": {"band_gap_eV": 1.47, "gap_type": "indirect", "valence_top_at": "near k = (0.38, 0.17, 0.04)", "conduction_bottom_at": "Γ", "least_direct_gap_eV": 1.67, "least_direct_gap_at": "Γ", "band_gap_with_spin_orbit_eV": null, "sizes_of_the_largest_moments_within_atomic_spheres_μB": {"Gd": 6.88, "Mo": 0.5}}, "structure": {"cell": {"a": 7.396, "b": 10.666, "c": 7.543}, "sites": [["Gd", "4c", 0.017, 0.25, 0.2], ["Gd", "8d", 0.2466, 0.5256, 0.0417], ["Mo", "4c", 0.4959, 0.25, 0.7548], ["O", "4c", 0.2449, 0.25, 0.6505], ["O", "8d", 0.0398, 0.1262, 0.9498], ["O", "8d", 0.0454, 0.6086, 0.3952], ["O", "8d", 0.2396, 0.6164, 0.7684]], "relaxed_in": "r²SCAN+U (U = 2.7 eV on Mo)", "starting_structure": "a calculated one from the Alexandria database"}, "ground_state": {"method": "r²SCAN+U", "program": "dft", "energy_above_hull_meV_per_atom": 3, "band_gap_eV": 1.24, "magnetic_order": "ferrimagnetic"}, "notes_on_the_results": {"notes": ["Both edges belong to the majority spin.", "HSE06 can hold up moments and open a false gap in a compound of a 4d or 5d metal that is really a metal, as many ruthenates and molybdates are."]}, "run_times": {"this_property": ["HSE06 single point with band energies, 2 runs (44 atoms, 18 k-points, bands at 8 k-points, spin-polarised): 2.2 to 2.4 min each on 32 vCPUs (AMD EPYC).", "PBEsol+U single point, 2 runs (44 atoms, 4 k-points, spin-polarised): 21 to 23 s each on 4 vCPUs (AMD EPYC).", "PBEsol+U search for the lowest filling of the orbitals (44 atoms, 4 k-points, spin-polarised, light settings): 3.5 min on 16 vCPUs (AMD EPYC).", "Together these used 3.5 vCPU-hours."]}}